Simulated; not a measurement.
{"property": "XPS core-level shifts at a defect", "host": "wurtzite GaN", "formula": "GaN", "space_group": "P6_3mc", "defect": "Cd on a site of Ga next to Ge on a site of Ga", "symbol": "Cd_Ga–Ge_Ga(0)", "charge": 0, "series": ["Core-level shifts of Cd in wurtzite GaN", "Core-level shifts of Ge in wurtzite GaN", "Core-level shifts of the host's atoms around a guest on a site of Ga next to Ge on a site of Ga in wurtzite GaN"], "method": "Every value is calculated by DFT, and not measured, in the plane-wave PAW program VASP 6.6.1. The cell has 156 sites, on a lattice from r²SCAN in our DFT code, with one mean-value k-point, a cutoff of 410 eV, a finer grid for the density than usual and the PAW files Cd, Ga_d_GW, Ge_d_GW and N. The start is the lowest state of this charge in an earlier search of many sites, shapes and spins, in r²SCAN and HSE06. Its relaxation is in the meta-GGA r²SCAN, as a closed shell. That state's bonds, charges and core levels are used to choose at most three atoms, within 5.5 Å of the defect. On that structure, r²SCAN, the screened hybrid HSE06 and the GGA PBEsol give each one's binding energy as the difference of two total energies (ΔSCF), without and with a whole core hole. Its electron leaves the cell, the valence electrons relax, and the atoms and the other core electrons are held. The hole has no spin, and there is no spin–orbit coupling. Such an energy holds a constant of the PAW file, so only its shift is given, from a reference in the same supercell. Our own code aligns each cell with the perfect one by its far atoms' core levels, and takes out the potential of a charged defect's images, as Kumagai and Oba's point charges (Phys. Rev. B 89, 195205) in the crystal's calculated static permittivity. Bader charges are from critic2, with the smooth valence density summed in the whole density's basins, so they can differ from all-electron ones. The warm-ups start from neutral atoms' density, which in a charged cell draws a harmless warning from VASP's mixer (BRMIX).", "definitions": "A positive shift is to a higher binding energy. It's that between two peaks of one sample, with one Fermi level, in the limit of few defects. A defect that moves the Fermi level also moves all the peaks together, which isn't counted. A charged defect's own potential is counted, with no screening by free carriers or by a nearby defect of the other sign. The initial-state part is from the Kohn–Sham core level in the ground state, and the screening part is the rest, which is negative where the electrons screen the hole better than at the reference. The final state is the one that an SCF with a closed shell reached, and there are no satellites, widths or intensities. Few atoms lie beside a dilute defect, so a shift doesn't show that its peak could be seen. A small v is a vacancy.", "lab_check": "This method missed its lab check, whose mark was a mean miss of 25%. On 36 shifts of a host's atom with one or two known bonds changed, r²SCAN's mean miss was 0.63 eV, or 56% of the measured shifts' mean size (59% in HSE06 and 52% in PBEsol). Of the 34 that were measured at 0.3 eV or more, it gave 33 the right sign and 1 almost no shift, but it gave the smaller shift of Si–H in silicon the wrong sign. All are lines of O, C, Si, Ge or As, so no metal's line was checked, and none was measured at a lone defect in a bulk crystal. They are of the same bond at a surface, at an interface or in a film, where its strain, screening and charge differ. Our shift was too large in 13 of the 14 where our defect was charged (mostly O–H), and too small in 15 of the 22 where it was neutral. On 6 shifts between two forms of a guest, mostly in heavily doped or implanted samples, r²SCAN's mean miss was 2.55 eV (89%), with every sign right. Most of that miss is from two shifts in SiO₂ between forms of opposite charge, which it made about 2.5 times too large.", "known_error": "In our tests in r²SCAN, a cell about twice as large moved 35 shifts at 16 charged defects by a mean 0.02 eV (1.5% of their mean size) and at most 0.08, and 12 shifts at 6 neutral ones by a mean 0.04 eV (6%) and at most 0.15, at a deep defect in silicon. A cutoff of 600 eV with harder PAW files for the light elements moved 20 shifts by a mean 0.01 eV (0.7%). Like atoms' core levels in the perfect cells differ by up to 0.04 eV, and mostly by under 0.01, so a shift of under 0.1 eV means little. Searching 61 defects again, with three times the random moves, found a lower state at 7 of their 183 stable charges (4%).", "lines": [{"line": "Cd 3d", "atom": "Cd1", "which": "the defect's own Cd", "neighbours_in_r²SCAN": "4 N at 2.17 to 2.22 Å", "Bader_charge_in_r²SCAN_e": 0.99, "against": "the line of Cd_Ga(-1) in the same crystal", "shift_eV": {"r²SCAN": 0.47, "HSE06": 0.48, "PBEsol": 0.46}, "agreement_between_methods": "The three methods agree on the sign. They span 0.02 eV, or 4% of their mean size.", "parts_in_r²SCAN_eV": {"initial_state": 0.47, "screening": 0.0}, "alignment_and_images_included_in_r²SCAN_eV": 0.32, "reference_sites_in_r²SCAN": [{"neighbours": "4 N at 2.18 Å", "Bader_charge_e": 0.98}]}, {"line": "Ge 2p", "atom": "Ge2", "which": "the defect's own Ge", "neighbours_in_r²SCAN": "4 N at 1.83 to 1.90 Å", "Bader_charge_in_r²SCAN_e": 2.03, "against": "the line of Ge_Ga(+1) in the same crystal", "shift_eV": {"r²SCAN": -0.52, "HSE06": -0.53, "PBEsol": -0.51}, "agreement_between_methods": "The three methods agree on the sign. They span 0.02 eV, or 4% of their mean size.", "parts_in_r²SCAN_eV": {"initial_state": -0.53, "screening": 0.01}, "alignment_and_images_included_in_r²SCAN_eV": -0.34, "reference_sites_in_r²SCAN": [{"neighbours": "4 N at 1.88 to 1.89 Å", "Bader_charge_e": 2.03}]}, {"line": "N 1s", "atom": "N3", "which": "the N whose bonds the defect changes most, or one of several such, which is on or near a site of its own, 1.8 Å from the nearest part of the defect", "neighbours_in_r²SCAN": "1 Ge at 1.83 Å, 2 Ga at 1.93 to 1.94 Å and 1 Cd at 2.22 Å", "Bader_charge_in_r²SCAN_e": -1.59, "against": "the line of N in the perfect crystal", "shift_eV": {"r²SCAN": -0.01, "HSE06": 0.01, "PBEsol": 0.0}, "agreement_between_methods": "The three methods agree that it's within 0.1 eV of zero. They span 0.02 eV.", "parts_in_r²SCAN_eV": {"initial_state": 0.01, "screening": -0.02}, "alignment_and_images_included_in_r²SCAN_eV": -0.02, "reference_sites_in_r²SCAN": [{"neighbours": "4 Ga at 1.95 Å", "Bader_charge_e": -1.61}]}], "structure_in_r²SCAN": {"shape": "One Cd lies on a 4-fold site of Ga, with 4 N at 2.17 to 2.22 Å. One Ge lies on a 4-fold site of Ga, with 4 N at 1.83 to 1.90 Å. Those two atoms are 3.24 Å apart.", "largest_force_eV_per_Å": 0.03, "triplet_above_the_closed_shell_at_this_structure_and_k_point_eV": 3.04, "nearest_and_most_shifted_atoms": {"columns": "atom, x, y and z (Å from the defect's middle), Bader charge (e), and initial-state shift (eV; Cd 3d, Ga 2p, Ge 2p and N 1s) from its own site in the perfect crystal, or for one of the defect's own atoms from its reference", "rows": ["Cd1 0.819 1.397 0.011 +0.99 +0.47", "Ge2 -0.819 -1.397 -0.011 +2.03 -0.53", "N3 -0.970 0.295 -0.692 -1.59 +0.01", "N4 -2.349 -2.315 -0.616 -1.61 +0.54", "N5 0.744 -2.266 -0.619 -1.61 +0.62", "N6 -0.793 -1.383 1.885 -1.61 +0.61", "N7 0.806 3.438 -0.716 -1.58 -0.65", "N8 2.586 0.354 -0.713 -1.59 -0.63", "N9 0.806 1.376 2.186 -1.59 -0.56", "Ga10 -2.374 -2.301 -2.610 +1.62 +0.21", "Ga11 -3.986 -1.371 0.005 +1.62 +0.23", "Ga12 -2.395 -2.310 2.591 +1.61 +0.22", "Ga13 -2.380 -4.176 0.013 +1.62 +0.17", "Ga14 0.794 -4.146 0.011 +1.61 +0.22", "Ga15 2.406 4.164 -0.001 +1.62 -0.23", "Ga16 -0.802 0.442 -2.619 +1.62 +0.03"]}, "references": {"Cd_Ga(-1)": "One Cd lies on a 4-fold site of Ga, with 4 N at 2.18 Å.", "Ge_Ga(+1)": "One Ge lies on a 4-fold site of Ga, with 4 N at 1.88 to 1.89 Å."}, "primitive_cell_Å": ["3.1839 0.0000 0.0000", "-1.5920 2.7574 0.0000", "0.0000 0.0000 5.1846"], "supercell_matrix": [[3, -1, 1], [-2, -3, 2], [1, -2, -2]], "nearest_image_Å": 12.6}, "run_times": ["r²SCAN relaxation in VASP, with core levels and a triplet's single point, 3 runs (156 atoms): 1,156 to 1,542 s each on 16 vCPUs (AMD EPYC).", "r²SCAN relaxation of the perfect cell in VASP, with core levels (156 atoms): 701 s on 16 vCPUs (AMD EPYC).", "r²SCAN single point in VASP, and its Bader charges in critic2, 4 runs (156 atoms): 596 to 911 s each on 16 vCPUs (AMD EPYC, Intel Xeon).", "r²SCAN single points without a core hole and with each, in VASP, from a semilocal warm-up, 4 runs (156 atoms): 727 to 1,789 s each on 16 vCPUs (AMD EPYC, Intel Xeon).", "HSE06 single point without a core hole, in VASP, from a semilocal warm-up, 4 runs (156 atoms): 1,975 to 3,015 s each on 16 vCPUs (AMD EPYC).", "HSE06 single point with a core hole, in VASP, from a semilocal warm-up, 6 runs (156 atoms): 1,786 to 3,300 s each on 16 vCPUs (AMD EPYC, Intel Xeon).", "PBEsol single points without a core hole and with each, in VASP, from a semilocal warm-up, 4 runs (156 atoms): 472 to 1,259 s each on 16 vCPUs (AMD EPYC, Intel Xeon).", "PBEsol single point without a core hole, in VASP, from a semilocal warm-up (156 atoms): 181 s on 16 vCPUs (Intel Xeon)."]}